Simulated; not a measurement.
{"material": "amorphous Al₀.₆Si₀.₄O₀.₃₈N₀.₈₈ on 4H-SiC", "family": "amorphous insulators on GaN and silicon carbide", "design": {"channel": "4H-SiC", "host": "Al", "guest": "Si", "share": 0.4, "nitrogen": 0.7}, "what": "one cell of amorphous Al₀.₆Si₀.₄O₀.₃₈N₀.₈₈", "formula": "Al35N51O22Si23", "method": "Quenched from the melt with the learned potential PET-MAD, which also gave the vibrations, and relaxed with its cell in r²SCAN (our DFT code). The gap with vibrations is from one snapshot, so its difference from the gap at rest is noisy. A gap is at Γ. It passes over one filled level for every 20 anions, and up to as many empty ones that are spread over fewer than ten atoms. The optical permittivity is from r²SCAN in VASP.", "check_against_measurements": {"summary": "Barriers for holes were compared with 18 photoemission values from three groups, mostly of simple oxides on GaN. A change of insulator within one group's values was 0.63 eV off, against 1.03 eV for predicting no change, but among the metal oxides alone it was hardly better than predicting no change. Barriers for electrons failed the same check (1.6 eV off, no better than no change), and oxynitrides, the interface's own dipole and the other properties are unchecked.", "properties": {"barrier for holes": {"bar": "missed, with an error in a change of 0.63 eV, where 0.5 was allowed and predicting no change gives 1.03", "least_change_taken_as_resolved": "0.65 eV"}}, "failed": {"barrier for electrons": "an error in a change of 1.63 eV, against a bar of 0.50 and 1.60 for predicting no change"}}, "known_limit": "Against 12 measured cases on GaN and SiC, ten of this method's conduction edges were within about 0.8 eV, as often high as low. MgO's was about 3 eV too low, and that of an oxide of Al and Ti 1.5 eV too high. So a change in the barrier for electrons between insulators was no better than predicting none.", "caveats": ["By our own rule, a cell is partly crystallised if its cations' strongest Bragg peak is over half a perfect crystal's. Glassy ones have 0.15 to 0.4 of it, and some lie between.", "The hybrid's gaps of these glasses can miss those of real films by about 2 eV either way. Silica's is 9.9 eV against a measured 8.9 (Afanas'ev and Stesmans, 2000), and MgO's barriers on GaN are 2.3 eV for holes and 0.1 for electrons, against a measured 1.2 and 2.8 (Supardan and colleagues, 2019)."], "quench_ps": 13.8, "partly_crystallised": false, "density_g_cm3": 2.632, "optical_permittivity_zz": 3.363, "gap_ev": {"r2scan": 3.199, "hse06": 4.1, "dielectric_dependent_pbe0": 5.248, "dielectric_dependent_pbe0_with_vibrations": 4.834}, "cations": {"Al": {"anions_around": 4.057, "median_bond_angstrom": 1.856}, "Si": {"anions_around": 4.0, "median_bond_angstrom": 1.72}}, "largest_force_left_ev_angstrom": 0.055, "structure_from_learned_potential": {"lattice_angstrom": [[11.886, 0.0, 0.0], [0.0, 11.886, 0.0], [0.0, 0.0, 11.886]], "sites_fractional": [["O", 0.4292, 0.0683, 0.7048], ["Al", 0.6683, 0.1174, 0.8969], ["Al", 0.3053, 0.987, 0.4694], ["Si", 0.8585, 0.301, 0.9166], ["N", 0.6038, 0.2332, 0.8015], ["N", 0.153, 0.1913, 0.2075], ["N", 0.6654, 0.7646, 0.9673], ["N", 0.4093, 0.5143, 0.1879], ["Al", 0.069, 0.9933, 0.7252], ["N", 0.0349, 0.5291, 0.9673], ["Al", 0.456, 0.2269, 0.729], ["N", 0.7509, 0.1379, 0.1853], ["N", 0.7866, 0.2116, 0.5673], ["Si", 0.229, 0.1744, 0.0708], ["N", 0.018, 0.1047, 0.6292], ["N", 0.1635, 0.6749, 0.8335], ["O", 0.2485, 0.8659, 0.3972], ["Si", 0.2927, 0.4372, 0.688], ["Al", 0.7974, 0.8549, 0.428], ["O", 0.3328, 0.8182, 0.6964], ["O", 0.7807, 0.0776, 0.7346], ["O", 0.5643, 0.1652, 0.5912], ["Si", 0.6359, 0.9014, 0.9719], ["O", 0.9078, 0.7387, 0.9335], ["O", 0.197, 0.4604, 0.2662], ["Al", 0.1862, 0.5754, 0.4843], ["N", 0.7723, 0.5137, 0.5868], ["N", 0.7369, 0.5549, 0.8622], ["Al", 0.1849, 0.7959, 0.748], ["Al", 0.4472, 0.0247, 0.3161], ["Al", 0.135, 0.3479, 0.1717], ["Si", 0.5319, 0.3864, 0.3663], ["N", 0.0496, 0.8466, 0.6724], ["Si", 0.2539, 0.5709, 0.85], ["Al", 0.3125, 0.9759, 0.7157], ["N", 0.3458, 0.5639, 0.7401], ["Al", 0.5484, 0.4521, 0.1375], ["Al", 0.8666, 0.0795, 0.5984], ["N", 0.4052, 0.2958, 0.8804], ["Al", 0.0485, 0.6839, 0.9388], ["O", 0.47, 0.6909, 0.0596], ["N", 0.585, 0.5323, 0.3873], ["Al", 0.9406, 0.4682, 0.067], ["Al", 0.3998, 0.6872, 0.6756], ["Si", 0.3086, 0.3833, 0.9379], ["N", 0.1416, 0.0747, 0.0124], ["N", 0.0055, 0.4275, 0.1965], ["Si", 0.5147, 0.0345, 0.5896], ["N", 0.1045, 0.8232, 0.0032], ["Al", 0.7686, 0.7047, 0.8752], ["O", 0.9457, 0.083, 0.0913], ["O", 0.6313, 0.72, 0.2307], ["N", 0.2009, 0.9463, 0.8152], ["Al", 0.4732, 0.6213, 0.4518], ["N", 0.6174, 0.3479, 0.4778], ["Al", 0.5704, 0.8288, 0.3105], ["Si", 0.3322, 0.4928, 0.3066], ["Al", 0.0905, 0.3975, 0.9097], ["Al", 0.71, 0.6007, 0.2856], ["Al", 0.3444, 0.7686, 0.3192], ["N", 0.8106, 0.1681, 0.9458], ["Si", 0.1944, 0.1522, 0.343], ["O", 0.1704, 0.6913, 0.5748], ["N", 0.0491, 0.6709, 0.2183], ["N", 0.4354, 0.8865, 0.2479], ["O", 0.6475, 0.143, 0.3929], ["N", 0.6922, 0.9127, 0.3404], ["O", 0.5008, 0.6433, 0.59], ["N", 0.2167, 0.4225, 0.8219], ["Al", 0.1387, 0.7844, 0.1457], ["Si", 0.1284, 0.1114, 0.5407], ["N", 0.9924, 0.9883, 0.8709], ["N", 0.105, 0.0527, 0.4049], ["Si", 0.8079, 0.0861, 0.0706], ["N", 0.681, 0.5498, 0.1196], ["Al", 0.4181, 0.8305, 0.1071], ["N", 0.838, 0.7064, 0.3721], ["O", 0.8104, 0.3396, 0.7837], ["N", 0.9988, 0.2777, 0.9118], ["N", 0.7966, 0.8295, 0.7788], ["N", 0.7672, 0.9603, 0.0132], ["N", 0.5799, 0.4116, 0.9886], ["N", 0.0352, 0.8149, 0.4237], ["N", 0.4539, 0.0004, 0.4696], ["O", 0.7919, 0.4968, 0.3762], ["Al", 0.8766, 0.5838, 0.483], ["N", 0.2145, 0.318, 0.0337], ["Si", 0.9814, 0.7067, 0.3417], ["N", 0.3142, 0.6106, 0.3902], ["Al", 0.689, 0.0514, 0.2911], ["Al", 0.9894, 0.1271, 0.9456], ["Si", 0.5411, 0.2901, 0.9262], ["N", 0.5065, 0.9281, 0.0276], ["N", 0.576, 0.1782, 0.0158], ["Al", 0.8903, 0.8228, 0.6601], ["N", 0.384, 0.3828, 0.3916], ["N", 0.3653, 0.3178, 0.6392], ["O", 0.5959, 0.9375, 0.6317], ["O", 0.9362, 0.6912, 0.5849], ["N", 0.3139, 0.5316, 0.9788], ["Si", 0.1229, 0.9462, 0.9364], ["Al", 0.8748, 0.8894, 0.9122], ["Al", 0.4823, 0.0693, 0.0745], ["N", 0.29, 0.7305, 0.1558], ["Si", 0.3585, 0.6117, 0.0941], ["N", 0.5696, 0.3404, 0.2382], ["Al", 0.621, 0.2174, 0.1674], ["Al", 0.6193, 0.6877, 0.086], ["Al", 0.7073, 0.944, 0.7233], ["N", 0.033, 0.5734, 0.4086], ["N", 0.8342, 0.9263, 0.56], ["N", 0.8192, 0.3974, 0.0119], ["Si", 0.2964, 0.3357, 0.5088], ["Al", 0.7686, 0.48, 0.7359], ["O", 0.3099, 0.0796, 0.3324], ["N", 0.1052, 0.9165, 0.2224], ["Al", 0.0728, 0.0479, 0.1559], ["N", 0.2288, 0.0232, 0.5954], ["Si", 0.6641, 0.2156, 0.5015], ["Si", 0.0565, 0.7626, 0.5576], ["Si", 0.1178, 0.9151, 0.3609], ["N", 0.2016, 0.2297, 0.4657], ["Al", 0.737, 0.2225, 0.7129], ["Si", 0.6932, 0.4692, 0.4748], ["O", 0.6266, 0.9791, 0.8514], ["O", 0.3505, 0.126, 0.0882], ["Si", 0.0653, 0.5336, 0.2683], ["Si", 0.7061, 0.4816, 0.9878], ["O", 0.477, 0.7544, 0.3978], ["O", 0.5364, 0.0918, 0.219], ["N", 0.2215, 0.4499, 0.5621]]}, "structure_after_r2scan": {"lattice_angstrom": [[12.002, -0.012, 0.06], [-0.012, 11.73, -0.062], [0.06, -0.062, 11.907]], "sites_fractional": [["O", 0.4275, 0.0668, 0.7056], ["Al", 0.671, 0.1173, 0.8961], ["Al", 0.303, 0.9902, 0.4701], ["Si", 0.8605, 0.3007, 0.9158], ["N", 0.6053, 0.2353, 0.8021], ["N", 0.155, 0.1893, 0.2072], ["N", 0.6634, 0.7614, 0.9654], ["N", 0.4079, 0.5124, 0.1876], ["Al", 0.0692, 0.9943, 0.7246], ["N", 0.0347, 0.5292, 0.9682], ["Al", 0.459, 0.2277, 0.727], ["N", 0.7508, 0.1404, 0.1854], ["N", 0.7836, 0.2112, 0.5671], ["Si", 0.2305, 0.1715, 0.07], ["N", 0.0159, 0.1062, 0.6298], ["N", 0.161, 0.6735, 0.8306], ["O", 0.2473, 0.8672, 0.3973], ["Si", 0.2954, 0.4377, 0.689], ["Al", 0.7938, 0.8558, 0.4283], ["O", 0.3324, 0.8182, 0.6925], ["O", 0.7793, 0.0775, 0.7354], ["O", 0.5631, 0.1659, 0.5945], ["Si", 0.6361, 0.9, 0.9714], ["O", 0.9068, 0.7388, 0.931], ["O", 0.1982, 0.4587, 0.2678], ["Al", 0.1877, 0.5761, 0.4858], ["N", 0.7718, 0.5136, 0.586], ["N", 0.7375, 0.5523, 0.8612], ["Al", 0.1826, 0.791, 0.7387], ["Al", 0.4472, 0.028, 0.318], ["Al", 0.1376, 0.3462, 0.1705], ["Si", 0.5328, 0.3871, 0.3672], ["N", 0.0457, 0.8469, 0.6714], ["Si", 0.2541, 0.5728, 0.8509], ["Al", 0.3091, 0.9758, 0.7141], ["N", 0.348, 0.5652, 0.7421], ["Al", 0.5484, 0.4537, 0.1381], ["Al", 0.8659, 0.0803, 0.5987], ["N", 0.4068, 0.2963, 0.8798], ["Al", 0.0469, 0.6841, 0.9368], ["O", 0.4711, 0.6891, 0.0627], ["N", 0.5862, 0.5344, 0.3874], ["Al", 0.9421, 0.4657, 0.0679], ["Al", 0.4053, 0.6887, 0.6789], ["Si", 0.3084, 0.383, 0.9379], ["N", 0.1409, 0.0735, 0.0115], ["N", 0.0086, 0.4242, 0.1953], ["Si", 0.5128, 0.0334, 0.5905], ["N", 0.104, 0.8216, 0.0042], ["Al", 0.7689, 0.7035, 0.8741], ["O", 0.9453, 0.0822, 0.0922], ["O", 0.6309, 0.7211, 0.2321], ["N", 0.1981, 0.9438, 0.8123], ["Al", 0.4734, 0.6226, 0.4535], ["N", 0.6154, 0.3493, 0.4793], ["Al", 0.5687, 0.8302, 0.3119], ["Si", 0.3322, 0.4917, 0.307], ["Al", 0.0899, 0.3992, 0.9062], ["Al", 0.7105, 0.6005, 0.284], ["Al", 0.3453, 0.7694, 0.3206], ["N", 0.812, 0.1677, 0.9463], ["Si", 0.1945, 0.1532, 0.3433], ["O", 0.1679, 0.694, 0.5764], ["N", 0.0512, 0.6691, 0.2191], ["N", 0.4354, 0.8874, 0.2497], ["O", 0.6423, 0.1443, 0.3937], ["N", 0.6901, 0.9144, 0.3421], ["O", 0.5047, 0.6438, 0.5911], ["N", 0.2185, 0.4218, 0.822], ["Al", 0.14, 0.783, 0.1451], ["Si", 0.127, 0.1142, 0.542], ["N", 0.9925, 0.987, 0.8706], ["N", 0.1063, 0.0537, 0.4063], ["Si", 0.8084, 0.0863, 0.0708], ["N", 0.6821, 0.55, 0.1209], ["Al", 0.4191, 0.8305, 0.1092], ["N", 0.8388, 0.7071, 0.3698], ["O", 0.8139, 0.3374, 0.783], ["N", 0.9999, 0.2779, 0.9129], ["N", 0.7951, 0.8283, 0.7777], ["N", 0.7664, 0.9594, 0.0127], ["N", 0.5806, 0.413, 0.9892], ["N", 0.0361, 0.8151, 0.4232], ["N", 0.4501, 0.0036, 0.4714], ["O", 0.7903, 0.4962, 0.3756], ["Al", 0.8764, 0.5812, 0.4813], ["N", 0.2177, 0.3159, 0.0344], ["Si", 0.9814, 0.7062, 0.3415], ["N", 0.3146, 0.6117, 0.3909], ["Al", 0.6865, 0.0538, 0.2904], ["Al", 0.9908, 0.1263, 0.9473], ["Si", 0.5406, 0.2906, 0.9261], ["N", 0.5083, 0.926, 0.0291], ["N", 0.5767, 0.1786, 0.0153], ["Al", 0.8888, 0.822, 0.6593], ["N", 0.3854, 0.3827, 0.3918], ["N", 0.3674, 0.3178, 0.6387], ["O", 0.5953, 0.9369, 0.6304], ["O", 0.9351, 0.6898, 0.5825], ["N", 0.313, 0.5329, 0.9793], ["Si", 0.1212, 0.9433, 0.9341], ["Al", 0.8736, 0.89, 0.9094], ["Al", 0.4833, 0.0696, 0.075], ["N", 0.2907, 0.731, 0.1572], ["Si", 0.3584, 0.6112, 0.0953], ["N", 0.5695, 0.3418, 0.2381], ["Al", 0.6223, 0.219, 0.1653], ["Al", 0.6192, 0.6885, 0.0875], ["Al", 0.7065, 0.9424, 0.7205], ["N", 0.0329, 0.5721, 0.4092], ["N", 0.8313, 0.9261, 0.5611], ["N", 0.82, 0.3981, 0.012], ["Si", 0.2988, 0.3362, 0.5097], ["Al", 0.7713, 0.4784, 0.7344], ["O", 0.3107, 0.0826, 0.3332], ["N", 0.1065, 0.917, 0.2223], ["Al", 0.0722, 0.0476, 0.1545], ["N", 0.2259, 0.0259, 0.5969], ["Si", 0.6621, 0.2159, 0.5032], ["Si", 0.0539, 0.7632, 0.5561], ["Si", 0.1184, 0.9151, 0.3601], ["N", 0.2012, 0.2323, 0.4666], ["Al", 0.7364, 0.2226, 0.7131], ["Si", 0.6921, 0.4708, 0.4748], ["O", 0.6271, 0.9775, 0.8514], ["O", 0.3502, 0.1211, 0.0859], ["Si", 0.0664, 0.5311, 0.2693], ["Si", 0.7073, 0.4813, 0.9883], ["O", 0.4758, 0.7563, 0.3996], ["O", 0.5371, 0.0928, 0.2188], ["N", 0.2255, 0.4519, 0.5641]]}, "run_times": ["r²SCAN and HSE06 on the channel's crystal in our DFT code (8 atoms): 8 s on 16 vCPUs (Intel Xeon).", "melt, quench and vibrations of the glass with PET-MAD, 6 runs (131 atoms): 1,250 to 4,583 s each on 4 vCPUs (AMD EPYC, Intel Xeon).", "r²SCAN relaxation of the glass in our DFT code, 6 runs (131 atoms): 103 to 404 s each on 16 vCPUs (AMD EPYC, Intel Xeon).", "levels of the glass in our DFT code, once with HSE06 and twice with dielectric-dependent PBE0, 6 runs (131 atoms): 139 to 274 s each on 16 vCPUs (AMD EPYC).", "melt and quench of the insulator on the channel with PET-MAD, 10 runs (301 atoms): 587 to 1,867 s each on 16 vCPUs (AMD EPYC, Intel Xeon).", "r²SCAN relaxation of the stack in our DFT code, 10 runs (397 atoms): 137 to 647 s each on 16 vCPUs (Intel Xeon)."]}